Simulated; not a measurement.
{"property": "core-level binding energies and their shifts (XPS)", "surface": "bare Mo(110)", "species": "SO2 (sulfur dioxide), adsorbed whole. Its S is bonded to 1 Mo of the surface; 2 of its O are each bonded to 2 Mo of the surface.", "structure_from": "r²SCAN+rVV10 in our DFT code relaxed it, after a search with a learned potential. It's the lowest structure found in which the adsorbate stays whole, but the search also met a lower product of a reaction. In that functional it lies at -3.56 eV from the clean slab and the free adsorbate.", "series": ["Core levels after adsorption of SO2 on the close-packed faces of bare metals, changing the metal", "Core levels after adsorption of SO2 on the metals, nitrides and oxides that meet in selective deposition, changing the surface"], "slab": "The slab was cut from the bulk crystal, with 4 atomic layers. The lowest 2 are held at the bulk's places. Here its cell has 64 Mo, 2 O and S in all, on 1.12 nm², which makes 0.89 of the added species per nm².", "definition": "A binding energy is the energy that takes one electron out of that atom's core shell, with the other electrons relaxed and the nuclei held, as in the main line of an X-ray photoelectron spectrum (XPS). It counts from the Fermi level. For a shift from a gas, the clean face's work function is added. A shift is this line less the other, so that a positive one is a higher binding energy. Its initial-state part is the change in the depth of the shell's Kohn–Sham level without a hole, and its final-state part is the rest, which is negative where the hole is better screened. Satellites, multiplets and vibrations are left out.", "method": "Plane-wave PAW DFT in VASP 6.6.1, in r²SCAN, RPBE and PBEsol, all on that one structure, with a cutoff of 450 eV, real-space projectors, Gaussian smearing of 0.15 eV, a Γ-centred 3×3 mesh, and the Coulomb kernel cut off across the vacuum. The PAW files are Mo_sv, O and S_GW. Each energy is the difference of two self-consistent total energies, with and without the hole (ΔSCF). The hole is spherical and has no spin, and the rest of the core is frozen. The runs have no spin. The electron goes to the Fermi level. Our own classical correction, for a charge and its mirror image with the calculated dipole, takes out the repulsion of the hole's periodic images. Charges are Bader's, from critic2, and count the hole's own. They're only a rough guide to a shift, since a hole makes its atom's basin swell, and the border between two atoms of one element moves easily. So a species' gain of Bader electrons overstates what the hole draws from the slab, most of all where its atom is bonded to the surface. A bond here is a distance within about 0.4 Å of the sum of two covalent radii.", "scale": "The calculation gives only differences, so each functional is made to match one measured line of each element, which no shift depends on: S 2p3/2 at 170.2 eV in H2S gas (as given by Jolly, 1980); O 1s at 539.9 eV in H2O gas (as given by Ozaki et al., 2016); Mo 3d5/2 at 227.9 eV from the Fermi level in molybdenum (as given by the X-Ray Data Booklet).", "known_errors": "Our lab check was on faces of metals, clean and with atoms or small molecules. r²SCAN missed 19 measured shifts of the substrate's own top atoms by 0.07 eV on average, or 20% of their mean size (RPBE by 0.06 eV and PBEsol by 0.06 eV), and by 0.1 at most, and had the right sign in 15 of the 15 of 0.2 eV or more. It missed 34 binding energies by 0.20 eV on average, or 0.05% (RPBE by 0.26 eV and PBEsol by 0.27 eV), and by 0.7 at most. In a change of those from one species or surface to another it missed by 0.29 eV, or 23% of the changes' mean size. That met our own marks. On the molecules by which we chose the PAW files, r²SCAN's shifts differed on average from those of all-electron PySCF, whose whole core relaxes, by 0.29 eV for S (6%; 6 molecules; 0.05 eV in the final-state part alone), 0.03 eV for O (2%; 8 molecules; 0.05 eV in the final-state part alone) and 0.17 eV for Mo (3%; 4 molecules; 0.04 eV in the final-state part alone). In tests on Al, Cu or Ru, a line moved by 0.02 eV on average and 0.07 at most with the holes twice as far apart, at the same coverage (6 holes, in PBEsol); by 0.01 eV on average and 0.02 at most with a finer k-mesh (6 holes, in PBEsol); by 0.04 eV on average and 0.14 at most with a cutoff of 600 eV and exact projectors (6 holes, in r²SCAN). At the top of a tall species the holes' distance moved one by 0.11 eV. No thicker slab of a metal was tested. No shift of a surface species from a free molecule was checked against measurements, and such a one also has the error of the face's vacuum level. The lines are for this coverage, and include the field of the species in the other cells. In three PBEsol tests outside metals, a quarter of the coverage moved a line by 0.14 to 0.37 eV, or 14 to 27% of the species' change to the vacuum level. A line also depends on its structure: bonds 0.02 Å shorter moved one molecule's Hf 4f by 0.22 eV.", "substrate": {"about": "Its own lines are of a hole in a supercell of 64 atoms of the bulk crystal, at the slab's calculated lattice. The scales' crystals have lattices of their own, so even a pure metal's line can differ a little from the one that sets its scale.", "binding_energy_eV": {"Mo 3d5/2": {"r²SCAN": 227.9, "RPBE": 227.9, "PBEsol": 227.9}}, "clean_face's_work_function_eV": {"r²SCAN": 4.63, "RPBE": 4.45, "PBEsol": 4.74}, "work_function_with_the_species_in_r²SCAN_eV": 4.65}, "lines": [{"line": "S 2p3/2", "atom": "S1", "which_is": "S in SO2, bonded to 2 O, and to Mo of the surface", "atoms_like_it_with_itself": 1, "bond_lengths_ang": {"O": [1.66, 1.66], "surface Mo": [2.41]}, "height_over_the_clean_face's_outermost_heavy_atom_ang": 2.1, "binding_energy_eV": {"r²SCAN": 164.25, "RPBE": 164.18, "PBEsol": 164.21}, "shifts": [{"from": "free SO2's S bonded to 2 O", "eV": {"r²SCAN": -5.86, "RPBE": -5.82, "PBEsol": -5.58}, "initial-state_part_in_r²SCAN_eV": -1.09, "final-state_part_in_r²SCAN_eV": -4.77}], "in_r²SCAN": {"bader_charge_without_and_with_the_hole_e": [0.97, 0.49], "species'_gain_of_bader_electrons_with_the_hole": 0.97, "correction_for_the_hole's_images_already_included_eV": 0.0}}, {"line": "O 1s", "atom": "O2", "which_is": "O in SO2, bonded to S, and to 2 Mo of the surface", "atoms_like_it_with_itself": 2, "bond_lengths_ang": {"S": [1.66], "surface Mo": [2.11, 2.28]}, "height_over_the_clean_face's_outermost_heavy_atom_ang": 1.8, "binding_energy_eV": {"r²SCAN": 530.99, "RPBE": 530.99, "PBEsol": 531.18}, "shifts": [{"from": "free SO2's O bonded to S", "eV": {"r²SCAN": -4.24, "RPBE": -4.3, "PBEsol": -4.02}, "initial-state_part_in_r²SCAN_eV": 0.0, "final-state_part_in_r²SCAN_eV": -4.24}], "in_r²SCAN": {"bader_charge_without_and_with_the_hole_e": [-1.15, -0.77], "species'_gain_of_bader_electrons_with_the_hole": 0.78, "correction_for_the_hole's_images_already_included_eV": 0.0}}, {"line": "Mo 3d5/2", "atom": "Mo3", "which_is": "surface Mo bonded to 10 Mo, and to 2 O of the species", "atoms_like_it_with_itself": 1, "bond_lengths_ang": {"Mo": "2.71 to 3.25", "species O": [2.28, 2.28]}, "height_over_the_clean_face's_outermost_heavy_atom_ang": 0.1, "binding_energy_eV": {"r²SCAN": 227.97, "RPBE": 227.94, "PBEsol": 227.96}, "shifts": [{"from": "the substrate's own line", "eV": {"r²SCAN": 0.07, "RPBE": 0.05, "PBEsol": 0.06}, "initial-state_part_in_r²SCAN_eV": 0.24, "final-state_part_in_r²SCAN_eV": -0.17}], "in_r²SCAN": {"bader_charge_without_and_with_the_hole_e": [0.36, -0.05], "correction_for_the_hole's_images_already_included_eV": 0.0}}, {"line": "Mo 3d5/2", "atom": "Mo4", "which_is": "surface Mo bonded to 10 Mo, and to O of the species", "atoms_like_it_with_itself": 2, "bond_lengths_ang": {"Mo": "2.64 to 3.17", "species O": [2.11]}, "height_over_the_clean_face's_outermost_heavy_atom_ang": 0.1, "binding_energy_eV": {"r²SCAN": 227.89, "RPBE": 227.86, "PBEsol": 227.87}, "shifts": [{"from": "the substrate's own line", "eV": {"r²SCAN": -0.01, "RPBE": -0.03, "PBEsol": -0.03}, "initial-state_part_in_r²SCAN_eV": 0.13, "final-state_part_in_r²SCAN_eV": -0.14}], "in_r²SCAN": {"bader_charge_without_and_with_the_hole_e": [0.29, -0.15], "correction_for_the_hole's_images_already_included_eV": 0.0}}, {"line": "Mo 3d5/2", "atom": "Mo5", "which_is": "surface Mo bonded to 10 Mo, and to S of the species", "atoms_like_it_with_itself": 1, "bond_lengths_ang": {"Mo": "2.66 to 3.25", "species S": [2.41]}, "height_over_the_clean_face's_outermost_heavy_atom_ang": 0.0, "binding_energy_eV": {"r²SCAN": 227.48, "RPBE": 227.48, "PBEsol": 227.48}, "shifts": [{"from": "the substrate's own line", "eV": {"r²SCAN": -0.42, "RPBE": -0.42, "PBEsol": -0.42}, "initial-state_part_in_r²SCAN_eV": -0.33, "final-state_part_in_r²SCAN_eV": -0.09}], "in_r²SCAN": {"bader_charge_without_and_with_the_hole_e": [0.07, -0.37], "correction_for_the_hole's_images_already_included_eV": 0.0}}], "agreement_of_the_functionals": {"shifts_whose_sign_they_agree_on": 3, "shifts_whose_sign_they_disagree_on": 0, "other_shifts_within_0.1_eV_of_zero_in_one_or_more": 2, "their_mean_span": "0.12 eV, or 6% of the shifts' mean size"}, "clean_face's_top_atoms'_binding_energies_in_r²SCAN_eV": ["Mo bonded to 10 Mo, 0.0 Å deep: 227.71", "Mo bonded to 14 Mo, 2.1 Å deep: 228.03"], "structure": {"about": "In Å, with z along the outward normal. The atoms with lines are numbered, and the rest of the species and the slab's nearest atoms follow.", "cell_ang": [[10.891, 0.0, 0.0], [-3.63, 10.268, 0.0], [0.0, 0.0, 19.0]], "atoms": ["S1 0.00 0.00 0.00", "O2 -0.35 1.59 -0.32", "Mo3 1.19 1.68 -1.99", "Mo4 2.14 -0.95 -2.01", "Mo5 -0.69 -0.97 -2.10", "O 1.62 0.20 -0.32", "Mo -1.60 1.70 -2.01", "Mo 2.96 -3.45 -2.10", "Mo 0.26 0.37 -4.19", "Mo 4.80 -0.90 -2.10", "Mo -1.58 -2.24 -4.28", "Mo 2.96 0.36 -4.21", "Mo 0.26 -3.50 -2.09", "Mo -3.38 -0.92 -2.09", "Mo 0.28 4.23 -2.12", "Mo 3.90 1.67 -2.12", "Mo 2.08 2.94 -4.23", "Mo 1.15 -2.21 -4.22", "Mo -2.47 0.35 -4.22", "Mo -2.47 -3.49 -2.12", "Mo 3.88 -2.20 -4.24", "Mo 2.99 4.23 -2.09", "Mo -0.64 2.91 -4.21"]}, "run_times": ["the ground state of a slab in VASP, in PBEsol and then RPBE and then r²SCAN (67 atoms): 1,557 s on 16 vCPUs (AMD EPYC).", "a core hole of a slab in VASP, in PBEsol and then RPBE and then r²SCAN, 5 runs (67 atoms): 2,061 to 3,925 s each on 16 vCPUs (AMD EPYC, Intel Xeon)."]}